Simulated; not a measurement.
{"series": "Guests put into the same voids of amorphous W₆₄B₂₀N₁₆, in which only the guest changes", "guest": "Cu", "host": "amorphous W₆₄B₂₀N₁₆", "what": "One extra Cu atom, put in turn into each cell's roomiest void and the roomiest that lies 4.5 Å or more from that, and the lowest way that was found out of the place in which it comes to rest. That can be the site of a host atom, which it has pushed away. These are single hops, often uphill or with neighbours moving too, and not a path across the film.", "method": "Plane-wave PAW DFT in our DFT code, in neutral cells at the host's own lattice, with a Gaussian smearing of 0.1 eV and no vibrational terms. r²SCAN relaxed the atoms to about 0.025 eV/Å, and ran climbing-image elastic bands to 0.06, at the one k-point (¼, ¼, ¼) and without the program's default test that a top has only one unstable direction. Its energies are single points with a search for lower electronic states, on a shifted 2×2×2 mesh, with a smooth cutoff centred on 510 eV, and are extrapolated to no smearing. PBEsol and RPBE have the same structures, scaled to the host's volume in that functional, with no relaxation or search of their own, so a very low barrier can come out negative. They start from r²SCAN's state, or for a foreign guest from V to Ni afresh, with a moment on it.", "search": "The learned potential PET-MAD-S 1.6 let the guest fall, up to six times, to any lower state that it found within 2 Å or behind a barrier under 0.3 eV. It then pulled it in up to 16 directions until it rested in a well 2 Å or more away, and relaxed up to six of those paths. r²SCAN ran up to four of the lowest. From r²SCAN's start, another learned potential then made bands to up to 32 points around the guest, and r²SCAN ran up to three of the lowest. Where r²SCAN met a lower start, both searches proposed again from there, for up to six rounds in all. r²SCAN's lowest band from the last start that moves the guest 1.8 Å or more is given, with any that ends in a well preferred. In 2 of the voids a like guest's result pointed to a much lower path or site, so its path, or its whole structure with this guest in its place, was tried too, with more rounds from any lower start. In 1 of the voids a lower site or path from a second search for this guest was tried too, with more rounds from any lower start. Most other guests had no second search.", "definitions": "The solution energy is the cell's with the guest, less the host's and that of an atom of the guest's element. Where the host relaxed to a lower state once the guest was taken out, that state is the reference (host_settled_by_eV). The barrier is the path's top over its start, and the top over the element is the sum of those two. Any settling of the glass along the path counts in its top and end. An element's reference is its crystal, relaxed in each functional: face-centred cubic Cu. A rate is (kT/h) exp(−barrier/kT), with that prefactor assumed, for a guest that is already at the start. It ignores the hop back, and so is no rate of diffusion. Neighbours lie within 0.45 Å of the sum of the two covalent radii. Charges and volumes are Bader's, and are null where the program warned of unstable basins at or beside the guest, and for Be, whose charges proved erratic. Moments are Hirshfeld's, and in a host that is otherwise no magnet a small one on the cell alone may be an artefact. atoms_near lists those within 3.6 Å of the guest, by their x, y and z from it in Å. band is at the one k-point, and gives each image's distance of the guest from its start in Å, and its energy in eV. Of the other bands, an unfinished one was usually stopped as too high, so its top is no saddle, and one to no well ends under 0.05 eV below its top. band's_warnings are the program's own codes. estimated_change_at_a_relaxed_volume_eV comes from the pressures and the bulk modulus, and isn't included in any value.", "lab_check": "This missed its check. It rests on three loose measurements of Cu's activation energy, with a mark of 25% on average. The last probably includes the energy of solution, and our mean top over the element is 58% under it. We found no value that we could use for amorphous Ta–N, Ta–Si–N, Ti–Si–N, W–N or a carbide. In 32 scored cases in metallic glasses the same barrier was on average 53% off, and too low in all. So these single hops' barriers and rates shouldn't be taken for those of long-range diffusion. No solution energy was checked.", "known_errors": "Sites differ, so in nitrides and carbides a case's mean solution energy has a standard error of about 0.24 eV (34% of its typical size), and its mean barrier one of 0.23 eV (18%). In other hosts those are 0.16 eV (26%) and 0.18 eV (16%). A missed path leaves a barrier too high, and a missed site leaves a solution energy too high and usually its barrier too low. A settling of the glass that no run exposed counts as binding, and leaves a solution energy too low. The later rounds of the search lowered the first round's top by over 0.1 eV in 161 of 791 voids. In 5% of hops the motion across the top is chiefly the host's, so the barrier of the guest's own step may differ. In 15 cases, a search twice as hard from another seed moved 90 solution energies by a mean of 0.24 eV (31% of their mean size): 22 down and 14 up by over 0.1 eV, and at worst by 2.0. It moved 88 barriers by a mean of 0.29 eV (22% of their mean size): 22 down and 24 up by over 0.1 eV, and at worst by 2.5. It moved those 15 cases' mean barriers by a mean of 0.16 eV (12% of their mean size). Going from the one k-point to the mesh moved 1309 barriers of voids and vacancies by a mean of 0.05 eV (5% of their mean size), and a 3×3×3 mesh then moved 16 voids' barriers by a mean of 0.02 eV (1% of their mean size). VASP's r²SCAN, on the same structures, differed from 23 barriers by a mean of 0.005 eV (0.5% of their mean size). The test of a top's order left 13 voids' barriers unchanged, 12 of them in metallic glasses. Three more, in trial cells of nitrides, gave no comparison, as the repeat found a lower start. No larger cell was tried.", "the_host": {"cells": "3 periodic cells with no surface, chosen from four or five for a low energy and no strong Bragg peak, though so small a cell can be partly ordered or demixed. Learned potentials quenched them from the melt (NEP89, under 1 GPa, at about 10 and 200 K/ps; PET-MAD-S 1.6 at about 400 K/ps), with springs to keep hot anions from pairing. The learned PET-MAD-S 1.6 annealed each briefly and kept whichever of 630 or more local disturbances, swaps of unlike atoms among them, lowered it, and r²SCAN relaxed it to about zero stress. Such a glass can still settle further, and a deposited film can be more porous, less pure or crystalline.", "atoms_in_a_cell": {"B": 22, "N": 18, "W": 70}, "in_r²SCAN_without_spin": {"density_g_cm3": 16.06, "one_cell's_rough_bulk_modulus_GPa": 290, "states_at_the_Fermi_level_per_eV_and_atom": 0.43, "mean_Bader_charges_e": {"B": -0.95, "N": -1.54, "W": 0.7}}}, "over_the_voids": {"solution_energy_eV": {"count": 6, "mean": {"r²SCAN": 0.52, "PBEsol": 0.44, "RPBE": 0.63}, "r²SCAN's_range": [0.08], "r²SCAN's_standard_error": 0.16, "methods'_agreement_beyond_0.05_eV": {"on_each_member's_sign": {"agree": 5, "disagree": 1}, "on_each_pair's_order": {"agree": 12, "disagree": 1, "too_close_to_tell": 2}}}, "barrier_eV": {"count": 6, "mean": {"r²SCAN": 1.75, "PBEsol": 1.75, "RPBE": 1.63}, "r²SCAN's_range": [0.96, 2.83], "r²SCAN's_standard_error": 0.29, "methods'_agreement_beyond_0.05_eV": {"on_each_member's_sign": {"agree": 6, "disagree": 0}, "on_each_pair's_order": {"agree": 15, "disagree": 0}}}, "top_over_the_element_eV": {"count": 6, "mean": {"PBEsol": 2.19, "RPBE": 2.26}, "r²SCAN's_range": [1.37, 3.26], "r²SCAN's_standard_error": 0.29, "methods'_agreement_beyond_0.05_eV": {"on_each_member's_sign": {"agree": 6, "disagree": 0}, "on_each_pair's_order": {"agree": 14, "disagree": 1}}}}, "voids": [{"cell": 1, "solution_energy_eV": {"r²SCAN": 0.3, "PBEsol": 0.29, "RPBE": 0.37}, "barrier_eV": {"r²SCAN": 1.56, "PBEsol": 1.63, "RPBE": 1.41}, "top_over_the_element_eV": {"r²SCAN": 1.85, "PBEsol": 1.92, "RPBE": 1.78}, "end_over_start_eV": {"r²SCAN": 0.47, "PBEsol": 0.63, "RPBE": 0.38}, "log10_of_the_hop's_rate_per_s": {"100 °C": {"r²SCAN": -8.1, "PBEsol": -9.1, "RPBE": -6.2, "spread": 2.9}, "400 °C": {"r²SCAN": 1.5, "PBEsol": 0.9, "RPBE": 2.6, "spread": 1.7}}, "in_r²SCAN": {"start's_distance_from_the_void_Å": 0.3, "at_the_start": {"neighbours": {"N": {"count": 2, "shortest_Å": 2.16, "mean_Å": 2.21}, "W": {"count": 9, "shortest_Å": 2.57, "mean_Å": 2.79}}, "charge_e": -0.12, "volume_Å³": 11.8, "moment_μB": 0.0}, "host_atoms_displaced_over_1_Å_at_the_start": {"B": 1}, "rise_in_the_cell's_pressure_on_insertion_GPa": 2.05, "estimated_change_at_a_relaxed_volume_eV": {"solution_energy": -0.07, "barrier": -0.23}, "at_the_top": {"neighbours": {"N": {"count": 2, "shortest_Å": 1.93, "mean_Å": 2.17}, "W": {"count": 7, "shortest_Å": 2.44, "mean_Å": 2.79}}, "charge_e": 0.15, "volume_Å³": 12.9, "moment_μB": 0.0}, "moving_most_across_the_top": "the guest", "at_the_end": {"neighbours": {"B": {"count": 1, "shortest_Å": 2.23, "mean_Å": 2.23}, "N": {"count": 1, "shortest_Å": 2.15, "mean_Å": 2.15}, "W": {"count": 9, "shortest_Å": 2.51, "mean_Å": 2.83}}, "charge_e": -0.06, "volume_Å³": 12.5, "moment_μB": 0.0}, "jump_Å": 3.53, "neighbours_left_behind": 9, "other_atoms_that_moved_over_1_Å": ["W 2.2"], "band": [[0.0, 0.0], [0.0, -0.04], [0.2, 0.23], [0.1, 0.54], [0.1, 1.49], [0.2, 0.63], [0.3, 0.35], [0.9, 1.2], [1.9, 1.54], [2.8, 1.19], [3.5, 0.58]], "band's_warnings": ["neb_end_point"], "other_bands'_tops_eV": ["2.72", "2.99 (unfinished)", "2.99 (unfinished)", "3.10 (unfinished)"], "moved_with_spin": false, "rise_in_the_cell's_pressure_from_start_to_top_GPa": 2.37}}, {"cell": 1, "doubts": ["Some of these results are doubtful; see the notes after them."], "solution_energy_eV": {"r²SCAN": 0.41, "PBEsol": 0.26, "RPBE": 0.53}, "barrier_eV": {"r²SCAN": 0.96, "PBEsol": 0.93, "RPBE": 0.82}, "top_over_the_element_eV": {"r²SCAN": 1.37, "PBEsol": 1.2, "RPBE": 1.35}, "end_over_start_eV": {"r²SCAN": 0.45, "PBEsol": 0.38, "RPBE": 0.34}, "log10_of_the_hop's_rate_per_s": {"100 °C": {"r²SCAN": -0.1, "PBEsol": 0.3, "RPBE": 1.9, "spread": 2.0}, "400 °C": {"r²SCAN": 6.0, "PBEsol": 6.2, "RPBE": 7.0, "spread": 1.0}}, "host_settled_by_eV": {"r²SCAN": 0.79}, "in_r²SCAN": {"start's_distance_from_the_void_Å": 2.8, "at_the_start": {"neighbours": {"B": {"count": 1, "shortest_Å": 2.24, "mean_Å": 2.24}, "N": {"count": 1, "shortest_Å": 1.9, "mean_Å": 1.9}, "W": {"count": 8, "shortest_Å": 2.46, "mean_Å": 2.61}}, "charge_e": -0.21, "volume_Å³": 10.9, "moment_μB": 0.0, "atoms_near": "N 0.68 -0.62 -1.67; B 0.97 -1.02 1.74; W -0.60 0.62 2.31; W -0.28 2.46 -0.20; W -0.99 -2.04 1.28; W 1.42 -2.15 -0.40; W 1.62 1.23 -1.74; W 2.57 0.38 0.66; W -1.09 -0.06 -2.45; W -2.54 0.85 -0.38; N -0.79 -2.75 -0.60; N -0.32 2.57 1.76; N -0.17 1.84 -2.72; N -2.10 -0.71 2.48; W -2.76 -1.79 -1.17"}, "host_atoms_displaced_over_1_Å_at_the_start": {"B": 2, "N": 2, "W": 2}, "rise_in_the_cell's_pressure_on_insertion_GPa": 1.69, "estimated_change_at_a_relaxed_volume_eV": {"solution_energy": -0.06, "barrier": 0.01}, "at_the_top": {"neighbours": {"N": {"count": 2, "shortest_Å": 2.34, "mean_Å": 2.37}, "W": {"count": 7, "shortest_Å": 2.44, "mean_Å": 2.74}}, "charge_e": -0.09, "volume_Å³": 12.5, "moment_μB": 0.0, "atoms_near": "N 1.04 -1.59 -1.36; N 0.11 1.48 1.89; W -2.39 -0.41 -0.26; W -0.12 -0.51 2.46; W 1.86 1.53 0.84; W 2.03 0.20 -1.55; W -0.68 -1.15 -2.26; N 0.25 0.75 -2.57; W 2.99 -0.81 0.87; B 1.42 -2.18 1.92; W -1.99 1.60 2.02; W -0.54 -3.08 1.41; W 0.65 2.69 -2.12; N -3.02 1.19 -1.30; W -1.91 2.93 -0.58; N -1.66 -1.81 2.63"}, "moving_most_across_the_top": "the guest", "at_the_end": {"neighbours": {"N": {"count": 1, "shortest_Å": 2.21, "mean_Å": 2.21}, "W": {"count": 10, "shortest_Å": 2.47, "mean_Å": 2.82}}, "charge_e": -0.17, "volume_Å³": 12.3, "moment_μB": 0.0}, "jump_Å": 2.16, "neighbours_left_behind": 5, "other_atoms_that_moved_over_1_Å": ["W 2.0"], "band": [[0.0, 0.0], [0.1, 0.26], [0.2, 0.38], [0.2, 0.16], [0.2, 0.35], [0.3, 0.53], [0.7, 0.84], [1.2], [1.5, 0.96], [1.9, 0.72], [2.2, 0.6]], "other_bands'_tops_eV": ["1.08", "2.16", "2.16 (unfinished)", "3.54 (unfinished)"], "moved_with_spin": false, "rise_in_the_cell's_pressure_from_start_to_top_GPa": -0.24}, "notes_on_the_results": {"doubts": ["The host settled by 0.8 eV around this guest, so its cell is no longer quite the one that other guests met."]}}, {"cell": 2, "solution_energy_eV": {"r²SCAN": 0.08, "PBEsol": -0.13, "RPBE": 0.34}, "barrier_eV": {"r²SCAN": 1.86, "PBEsol": 1.97, "RPBE": 1.76}, "top_over_the_element_eV": {"r²SCAN": 1.94, "PBEsol": 1.84, "RPBE": 2.1}, "end_over_start_eV": {"r²SCAN": 1.07, "RPBE": 1.0}, "log10_of_the_hop's_rate_per_s": {"100 °C": {"r²SCAN": -12.2, "PBEsol": -13.7, "RPBE": -10.9, "spread": 2.8}, "400 °C": {"r²SCAN": -0.7, "PBEsol": -1.6, "RPBE": -0.1, "spread": 1.5}}, "in_r²SCAN": {"start's_distance_from_the_void_Å": 0.7, "at_the_start": {"neighbours": {"B": {"count": 1, "shortest_Å": 1.98, "mean_Å": 1.98}, "N": {"count": 1, "shortest_Å": 2.13, "mean_Å": 2.13}, "W": {"count": 7, "shortest_Å": 2.52, "mean_Å": 2.63}}, "charge_e": -0.17, "volume_Å³": 11.3, "moment_μB": 0.0, "atoms_near": "B -1.22 -0.83 1.32; N -1.26 0.16 -1.71; W 2.36 -0.32 0.82; W 1.16 -1.85 -1.38; W 0.00 1.76 -1.94; W -1.93 -1.60 -0.77; W 0.95 2.39 0.52; W -1.64 1.28 1.66; N -1.10 2.51 -0.18; W 0.36 -2.44 1.23; N 1.26 -1.04 2.51; N 2.81 -0.51 -1.24; N 2.94 1.67 0.47; W -0.51 -0.68 3.45"}, "host_atoms_displaced_over_1_Å_at_the_start": {"N": 2}, "rise_in_the_cell's_pressure_on_insertion_GPa": 0.77, "estimated_change_at_a_relaxed_volume_eV": {"solution_energy": -0.01, "barrier": -0.07}, "at_the_top": {"neighbours": {"B": {"count": 1, "shortest_Å": 2.01, "mean_Å": 2.01}, "N": {"count": 2, "shortest_Å": 1.88, "mean_Å": 1.91}, "W": {"count": 9, "shortest_Å": 2.36, "mean_Å": 2.93}}, "charge_e": 0.26, "volume_Å³": 10.6, "moment_μB": 0.0, "atoms_near": "N -0.11 -0.62 -1.77; N 0.42 1.86 -0.35; B -0.15 -1.48 1.35; W -0.82 0.41 2.18; W 1.35 0.97 -1.97; W -0.77 -2.40 -0.73; W 2.08 1.63 0.68; W -1.95 0.08 -2.20; W -2.64 1.75 0.42; W -0.95 2.55 -1.80; W -3.15 -0.90 0.12; W -0.49 3.19 1.01"}, "moving_most_across_the_top": "the guest", "at_the_end": {"neighbours": {"B": {"count": 1, "shortest_Å": 2.26, "mean_Å": 2.26}, "N": {"count": 2, "shortest_Å": 2.0, "mean_Å": 2.06}, "W": {"count": 7, "shortest_Å": 2.5, "mean_Å": 2.62}}, "charge_e": -0.06, "volume_Å³": 10.6, "moment_μB": 0.0}, "jump_Å": 2.1, "neighbours_left_behind": 4, "other_atoms_that_moved_over_1_Å": ["N 1.0"], "band": [[0.0, 0.0], [0.1, 0.08], [0.4, 0.68], [0.8, 1.46], [1.3, 1.91], [1.9, 1.75], [2.1, 1.71], [2.0, 1.15], [2.0, 1.19], [2.1, 1.19], [2.1, 1.1]], "other_bands'_tops_eV": ["1.94", "2.04", "2.85 (unfinished)", "3.22 (unfinished)"], "moved_with_spin": false, "rise_in_the_cell's_pressure_from_start_to_top_GPa": 1.43}}, {"cell": 2, "solution_energy_eV": {"r²SCAN": 0.43, "PBEsol": 0.47, "RPBE": 0.44}, "barrier_eV": {"r²SCAN": 2.83, "PBEsol": 2.55, "RPBE": 2.72}, "top_over_the_element_eV": {"r²SCAN": 3.26, "PBEsol": 3.03, "RPBE": 3.16}, "end_over_start_eV": {"r²SCAN": 1.11, "PBEsol": 1.01, "RPBE": 1.0}, "log10_of_the_hop's_rate_per_s": {"100 °C": {"r²SCAN": -25.4, "PBEsol": -21.6, "RPBE": -23.9, "spread": 3.8}, "400 °C": {"r²SCAN": -8.1, "PBEsol": -6.0, "RPBE": -7.2, "spread": 2.1}}, "in_r²SCAN": {"start's_distance_from_the_void_Å": 1.2, "at_the_start": {"neighbours": {"B": {"count": 2, "shortest_Å": 2.02, "mean_Å": 2.04}, "W": {"count": 9, "shortest_Å": 2.53, "mean_Å": 2.81}}, "charge_e": -0.31, "volume_Å³": 11.7, "moment_μB": 0.0}, "host_atoms_displaced_over_1_Å_at_the_start": {"W": 1}, "rise_in_the_cell's_pressure_on_insertion_GPa": 3.27, "estimated_change_at_a_relaxed_volume_eV": {"solution_energy": -0.18, "barrier": 0.05}, "at_the_top": {"neighbours": {"B": {"count": 2, "shortest_Å": 2.12, "mean_Å": 2.28}, "W": {"count": 8, "shortest_Å": 2.38, "mean_Å": 2.66}}, "charge_e": -0.22, "volume_Å³": 11.1, "moment_μB": 0.0}, "moving_most_across_the_top": "W, 2.4 Å from the guest", "at_the_end": {"neighbours": {"B": {"count": 1, "shortest_Å": 2.08, "mean_Å": 2.08}, "W": {"count": 9, "shortest_Å": 2.67, "mean_Å": 2.8}}, "charge_e": -0.22, "volume_Å³": 12.8, "moment_μB": 0.0}, "jump_Å": 2.45, "neighbours_left_behind": 6, "other_atoms_that_moved_over_1_Å": ["W 2.4", "W 1.8", "W 1.7"], "band": [[0.0, 0.0], [0.0, 0.12], [0.4, 0.92], [0.7, 0.9], [0.8, 0.85], [0.8, 0.95], [1.1, 1.9], [1.3, 2.22], [1.5, 2.97], [1.9, 2.09], [2.5, 1.03]], "other_bands'_tops_eV": ["3.62", "4.24", "3.82 (unfinished)", "4.47 (unfinished)", "4.92 (unfinished)", "4.92 (unfinished)"], "moved_with_spin": false, "rise_in_the_cell's_pressure_from_start_to_top_GPa": -0.48}}, {"cell": 3, "solution_energy_eV": {"RPBE": 1.24}, "barrier_eV": {"PBEsol": 1.13, "RPBE": 1.04}, "top_over_the_element_eV": {"PBEsol": 2.19, "RPBE": 2.28}, "end_over_start_eV": {"PBEsol": 1.0, "RPBE": 0.9}, "log10_of_the_hop's_rate_per_s": {"100 °C": {"r²SCAN": -1.4, "PBEsol": -2.4, "RPBE": -1.2, "spread": 1.2}, "400 °C": {"r²SCAN": 5.2, "PBEsol": 4.7, "RPBE": 5.4, "spread": 0.7}}, "in_r²SCAN": {"start's_distance_from_the_void_Å": 0.6, "at_the_start": {"neighbours": {"B": {"count": 1, "shortest_Å": 2.14, "mean_Å": 2.14}, "N": {"count": 2, "shortest_Å": 2.21, "mean_Å": 2.22}, "W": {"count": 8, "shortest_Å": 2.51, "mean_Å": 2.78}}, "charge_e": 0.17, "volume_Å³": 10.6, "moment_μB": 0.0, "atoms_near": "B -1.57 -0.12 1.45; N -0.49 1.84 -1.11; N 0.21 -2.23 0.10; W 1.22 2.20 0.01; N -2.15 -0.27 -1.32; W 0.21 -1.51 2.08; W -1.70 -2.01 -0.50; N 2.51 -0.69 -0.76; W 0.18 1.34 2.42; W 1.14 -1.79 -1.79; W 2.58 -0.21 1.19; W -1.70 2.46 0.61; W 0.96 1.32 -2.58; W -1.99 1.39 -2.44; B -2.79 0.89 2.00"}, "host_atoms_displaced_over_1_Å_at_the_start": {"B": 1, "N": 1}, "rise_in_the_cell's_pressure_on_insertion_GPa": 1.5, "estimated_change_at_a_relaxed_volume_eV": {"solution_energy": -0.03, "barrier": -0.04}, "at_the_top": {"neighbours": {"N": {"count": 2, "shortest_Å": 1.92, "mean_Å": 2.08}, "W": {"count": 7, "shortest_Å": 2.39, "mean_Å": 2.72}}, "charge_e": -0.01, "volume_Å³": 11.8, "moment_μB": 0.0}, "moving_most_across_the_top": "the guest", "at_the_end": {"neighbours": {"N": {"count": 1, "shortest_Å": 1.92, "mean_Å": 1.92}, "W": {"count": 7, "shortest_Å": 2.36, "mean_Å": 2.63}}, "charge_e": -0.14, "volume_Å³": 11.6, "moment_μB": 0.0}, "jump_Å": 2.25, "neighbours_left_behind": 8, "other_atoms_that_moved_over_1_Å": [], "band": [[0.0, 0.0], [0.4, 0.25], [0.9, 0.77], [1.3, 0.92], [1.8, 1.05], [2.0, 1.0], [2.2, 0.92]], "other_bands'_tops_eV": ["1.05", "1.67 (unfinished)", "2.00 (unfinished)", "2.17 (unfinished)"], "moved_with_spin": false, "rise_in_the_cell's_pressure_from_start_to_top_GPa": 0.74}}, {"cell": 3, "solution_energy_eV": {"r²SCAN": 0.69, "PBEsol": 0.67, "RPBE": 0.87}, "barrier_eV": {"r²SCAN": 2.21, "PBEsol": 2.29, "RPBE": 2.02}, "top_over_the_element_eV": {"r²SCAN": 2.9, "PBEsol": 2.96, "RPBE": 2.89}, "end_over_start_eV": {"r²SCAN": 2.12, "PBEsol": 2.17, "RPBE": 1.93}, "log10_of_the_hop's_rate_per_s": {"100 °C": {"r²SCAN": -17.0, "PBEsol": -18.1, "RPBE": -14.4, "spread": 3.7}, "400 °C": {"r²SCAN": -3.4, "PBEsol": -4.0, "RPBE": -2.0, "spread": 2.0}}, "in_r²SCAN": {"start's_distance_from_the_void_Å": 0.2, "at_the_start": {"neighbours": {"B": {"count": 2, "shortest_Å": 2.25, "mean_Å": 2.36}, "N": {"count": 2, "shortest_Å": 1.89, "mean_Å": 2.09}, "W": {"count": 8, "shortest_Å": 2.42, "mean_Å": 2.7}}, "charge_e": 0.07, "volume_Å³": 10.1, "moment_μB": 0.0, "atoms_near": "N -1.41 -0.71 1.04; B 1.38 -1.58 0.80; N -0.38 -1.78 -1.39; W 0.94 1.92 -1.14; B 0.61 2.09 1.16; W 2.02 -0.86 -1.35; W 2.20 0.48 1.37; W -2.09 1.13 1.31; W -0.75 -2.58 0.46; W -1.84 1.28 -1.57; W -0.08 -0.94 2.69; W -0.24 -0.49 -2.92; N -0.57 2.43 2.02; N 2.64 0.99 -1.85; N -3.36 0.96 -0.28"}, "host_atoms_displaced_over_1_Å_at_the_start": {"N": 1}, "rise_in_the_cell's_pressure_on_insertion_GPa": 1.51, "estimated_change_at_a_relaxed_volume_eV": {"solution_energy": -0.03, "barrier": -0.1}, "at_the_top": {"neighbours": {"B": {"count": 2, "shortest_Å": 1.93, "mean_Å": 2.0}, "W": {"count": 6, "shortest_Å": 2.36, "mean_Å": 2.53}}, "charge_e": -0.33, "volume_Å³": 11.3, "moment_μB": 0.0, "atoms_near": "B 0.25 -1.40 -1.30; B 1.23 -0.45 1.60; W 0.99 2.08 0.50; W -2.03 -1.26 -0.51; W -1.52 0.40 1.90; W 0.78 0.52 -2.38; W 2.39 -0.77 -0.59; N -2.60 0.62 0.11; W 0.20 -2.78 0.36; B 0.65 0.93 2.59; N -1.97 -0.38 -2.31; W 3.11 0.73 1.44; W -0.05 -1.30 3.27; B -0.72 3.46 0.27"}, "moving_most_across_the_top": "the guest", "at_the_end": {"neighbours": {"B": {"count": 3, "shortest_Å": 1.98, "mean_Å": 2.13}, "W": {"count": 8, "shortest_Å": 2.43, "mean_Å": 2.71}}, "charge_e": -0.3, "volume_Å³": 11.1, "moment_μB": 0.0}, "jump_Å": 2.52, "neighbours_left_behind": 7, "other_atoms_that_moved_over_1_Å": ["B 1.6"], "band": [[0.0, 0.0], [0.1, 0.2], [0.2, 0.88], [0.2, 0.89], [0.3, 0.94], [0.8, 1.45], [1.3, 1.86], [1.8, 1.96], [2.1, 2.0], [2.3, 1.97], [2.5, 1.9]], "other_bands'_tops_eV": ["2.05", "2.21", "2.21", "1.98 (to no well)", "2.21 (unfinished)", "2.61 (unfinished)", "2.88 (unfinished)", "2.88 (unfinished)"], "moved_with_spin": false, "rise_in_the_cell's_pressure_from_start_to_top_GPa": 1.47}}], "run_times": ["a search for paths on the learned potential PET-MAD-S 1.6 (111 atoms): 2,286 s on 16 vCPUs (AMD EPYC).", "r²SCAN relaxations and elastic bands in our DFT code, for a guest in a void, 20 runs (111 atoms): 32 to 88 s each on one H200.", "searches for saddles and their ends with a learned potential, and not DFT, 13 runs (111 atoms): 75 to 153 s each on one shared H100.", "a search for paths on the learned potential PET-MAD-S 1.6, 6 runs (111 atoms): 880 to 3,898 s each on 4 vCPUs (AMD EPYC, Intel Xeon).", "searches for lower electronic states, and single points in r²SCAN, PBEsol and RPBE, in our DFT code, 6 runs (110 to 111 atoms): 34 to 103 s each on one H200.", "r²SCAN relaxations and elastic bands in our DFT code, for a guest in a void, 10 runs (111 atoms): 29 to 144 s each on one H100.", "searches for lower electronic states, and single points in r²SCAN, PBEsol and RPBE, in our DFT code, 4 runs (110 to 111 atoms): 33 to 134 s each on one H100.", "r²SCAN relaxation of an element's crystal in our DFT code (1 atoms): 9 s on 8 vCPUs (AMD EPYC).", "PBEsol relaxation of an element's crystal in our DFT code (1 atoms): 7 s on 8 vCPUs (AMD EPYC).", "RPBE relaxation of an element's crystal in our DFT code (1 atoms): 8 s on 8 vCPUs (AMD EPYC)."]}